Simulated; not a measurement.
{"formula": "ErIrSi", "space_group": "Pnma", "property": "plasma frequency and Fermi velocity", "method": {"name": "r²SCAN", "program": "Our DFT code and BoltzTraP2 26.3.1", "known_error": "In our tests on 28 metals, its plasma frequencies missed the measured ones by 13% in the median and were mostly too high, most of all in the magnets Fe and FeSn, at 1.7 and 2.6 times the measured."}, "notes": ["BoltzTraP2 interpolated the bands from 184 irreducible k-points. The sums over the Fermi surface are at 300 K, without spin–orbit coupling. The plasma frequency is Drude's, unscreened. All electrons are taken to have one mean free path λ, which isn't calculated. Correlations that make electrons heavier are left out.", "The remaining notes are on the crystal's structure and ground state.", "Er is calculated as trivalent, with its 4f electrons held in the core, so their moment and levels are left out. Its PAW file is pslibrary's, regenerated with an added f projector that was set by agreement with VASP.", "The ground state's values with spin–orbit coupling are our DFT code's without it, plus the changes that VASP finds in r²SCAN, since our DFT code can't add it with our PAW files that hold 4f electrons in the core."], "values": {"plasma_frequency_eV": 2.7, "rms_fermi_velocity_1e5_m_per_s": 3.99, "resistivity_times_mean_free_path_1e-16_ohm_m2": 28.2, "lowest_plasma_frequency_eV": 2.21, "highest_plasma_frequency_eV": 3.11, "resistivity_times_mean_free_path_along_best_axis_1e-16_ohm_m2": 21.2, "resistivity_times_mean_free_path_along_worst_axis_1e-16_ohm_m2": 37.4}, "structure": {"cell": {"a": 6.773, "b": 4.192, "c": 7.372}, "sites": [["Er", "4c", 0.0017, 0.25, 0.188], ["Ir", "4c", 0.1569, 0.25, 0.566], ["Si", "4c", 0.2976, 0.25, 0.8891]], "relaxed_in": "r²SCAN", "starting_structure": "a measured one from the Crystallography Open Database"}, "ground_state": {"method": "r²SCAN", "program": "our DFT code", "energy_above_hull_meV_per_atom": 0, "magnetic_order_without_4f_moments": "none"}, "notes_on_the_results": {"notes": ["The plasma frequency is 3.11 eV along b, 2.71 along c and 2.21 along a, with a root mean square of 2.70. On their own k-mesh, these sums have 0.31 states per eV and atom at the Fermi level.", "The resistivity times λ is 21.2 × 10⁻¹⁶ Ω m² along b, 30.8 along c and 37.4 along a, with a harmonic mean of 28.2."]}, "run_times": {"this_property": ["Our DFT code, r²SCAN single point with band energies, 3 runs (12 atoms, 224 k-points): from 11 s (bands at 75 k-points) to 16 s (bands at 320 k-points) on 16 vCPUs (AMD EPYC), summing to 38 s.", "BoltzTraP2, band interpolation and Boltzmann transport, 2 runs (12 atoms): 4 s (5 bands, 75 irreducible k-points) and 4 s (6 bands, 184 irreducible k-points) on 4 vCPUs (AMD EPYC).", "Together these used 11 vCPU-minutes."]}}